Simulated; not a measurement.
{"formula": "NaAgIrF6", "space_group": "P-31c", "property": "orbital make-up of the electronic states", "method": {"name": "r²SCAN, with Löwdin's projections of the states", "program": "our DFT code", "known_error": "In our tests on 61 crystals, our DFT code and VASP agreed within 0.05 eV on a centre and 1 point on a share nine times in ten, but another choice of orbitals often changes a share by 10 to 60% of itself, and typically moves a centre by 0.1 eV, or by 0.3 for an early metal's d and 0.7 for a metal's p."}, "notes": ["Our DFT code projects the states on free atoms' orbitals, made orthogonal by Löwdin's method, and our own script averages over energy, so counts and shares are approximate.", "A shell's centre is the mean energy of the middle 80% of its filled states, over all its element's atoms, and its marks are the means around their 10% and 90% points. Its count includes its share of the bonds, so a formally empty shell has one too.", "What a shell has below the lowest energy that is counted, as in the 2s bands of N, O and F, is left out, so its count can be short.", "Energies are from the valence-band top, and states are counted down to −12 eV. A shell may have gaps between its marks, so its centre is a mean and needn't be a level. Weight in a distant band can pull a mark far out, and the centre too.", "The shares of the highest filled and the lowest empty state are means over any states that are degenerate with them. Those within 0.3 eV can differ, since a flatter band nearby can outweigh that state.", "The rest of the states lies in shells that aren't named, such as most elements' outer s, or in no orbital, as between the atoms. Most metals' empty p shells aren't projected on, so their neighbours' counts and shares take in part of that weight.", "These states are calculated without spin–orbit coupling, which would split Ir 5d.", "The remaining notes are on the crystal's structure and ground state.", "The magnetic orders were compared without spin–orbit coupling, which is strong on Ir, and can change which is lowest.", "r²SCAN can choose the wrong magnetic order, or give one to a crystal that really has none."], "caution": "The crystal's structure or ground state is in some doubt; see the notes after the results.", "structure": {"cell": {"a": 5.704, "c": 9.361}, "sites": [["Na", "2c", "1/3", "2/3", 0.25], ["Ag", "2b", 0, 0, 0], ["Ir", "2d", "2/3", "1/3", 0.25], ["F", "12i", 0.044, 0.3833, 0.6358]], "relaxed_in": "r²SCAN", "starting_structure": "a calculated one from the Alexandria database"}, "values": {"filled_shells": {"Ag 4d": {"electrons_per_atom": 9.9, "centre_eV": -1.45, "lower_mark_eV": -2.7, "upper_mark_eV": -0.8}, "Ir 5d": {"electrons_per_atom": 6.5, "centre_eV": -3.43, "lower_mark_eV": -7.4, "upper_mark_eV": -0.3}, "F 2p": {"electrons_per_atom": 5.6, "centre_eV": -4.96, "lower_mark_eV": -7.0, "upper_mark_eV": -3.0}}, "shares_within_0.3_eV_of_the_valence_band_top_percent": {"Ir 5d": 51, "F 2p": 29, "Ag 4d": 19, "the rest": 2}, "shares_within_0.3_eV_of_the_conduction_band_bottom_percent": {"Ir 5d": 68, "F 2p": 26, "Ag 4d": 4, "the rest": 2}, "shares_of_the_highest_filled_state_percent": {"Ir 5d": 41, "F 2p": 30, "Ag 4d": 28, "the rest": 1}, "shares_of_the_lowest_empty_state_percent": {"Ir 5d": 73, "F 2p": 25, "the rest": 1}, "other_spins_edge_below_the_valence_band_top_eV": 0.18, "other_spins_edge_above_the_conduction_band_bottom_eV": 2.33, "top_and_bottom_have_opposite_spins": false}, "ground_state": {"method": "r²SCAN", "program": "our DFT code", "energy_above_hull_meV_per_atom": 11, "magnetic_order": "ferromagnetic", "kind_of_order_is_decided_in_this_method": false}, "notes_on_the_results": {"notes": ["The remaining notes are on the crystal's structure and ground state.", "The magnetic order is undecided, since the lowest states are too close to rank with confidence.", "The gap depends on the order: in r²SCAN and on the same k-points, another state, with opposed spins and no net moment, has a gap that is 0.11 eV wider.", "A distortion to a lower symmetry strains the crystal by up to 0.8% and shifts atoms by up to 0.09 Å, which is averaged out in the structure that is given.", "Without a U, the gap in r²SCAN of a compound with moments on an open d shell can be several times too narrow.", "Spin–orbit coupling takes the ground state's largest spin moment from 0.49 to 0.34 μB."]}, "run_times": {"this_property": ["Our DFT code, r²SCAN single point with density of states (18 atoms, 108 k-points, 726-point k-mesh for the density of states, spin-polarised): 1.9 min on 16 vCPUs (Intel Xeon)."]}}